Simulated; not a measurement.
{"formula": "Pd2MnIn", "space_group": "Fm-3m", "property": "Bader charges", "method": {"name": "r²SCAN, with Bader's analysis of the density", "program": "our DFT code", "known_error": "In our tests on over 100 crystals, our DFT code's and VASP's mean charges of an element differed by 0.01 e in the median, and by about 0.3 e at most, in perchlorates, where our DFT code's match a calculation with all the electrons."}, "notes": ["A Bader charge is not an oxidation state: in a salt it's usually smaller, and in an alloy it also counts how the atoms share the space.", "Our own script averages the atoms' charges, and gives any maximum of the density on a bond between two like atoms of a non-metal or metalloid to those atoms.", "Electrons between the atoms, as in an electride, count as an atom's unless the density has a maximum there.", "The remaining notes are on the crystal's structure and ground state.", "r²SCAN can give a metal moments that are too large, or that the real one lacks, and can choose the wrong order."], "values": {"mean_charges_e": {"Pd": -0.72, "Mn": 0.87, "In": 0.58}, "mean_basin_volumes_Å3": {"Pd": 18.6, "Mn": 11.8, "In": 15.8}}, "structure": {"cell": {"a": 6.376}, "sites": [["Pd", "8c", 0.25, 0.25, 0.25], ["Mn", "4a", 0, 0, 0], ["In", "4b", 0.5, 0.5, 0.5]], "relaxed_in": "r²SCAN", "starting_structure": "a calculated one from the Materials Project"}, "ground_state": {"method": "r²SCAN", "program": "our DFT code", "energy_above_hull_meV_per_atom": 0, "magnetic_order": "ferromagnetic"}, "run_times": {"this_property": ["Our DFT code, r²SCAN single point with Bader charges (4 atoms, 3,456 k-points, spin-polarised): 39 s on 4 vCPUs (Intel Xeon)."]}}